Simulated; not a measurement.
{"formula": "Ba2Mg4GaGe3", "space_group": "P-4m2", "property": "relaxed structure and formation energy", "method": {"name": "r²SCAN", "program": "dft", "known_error": "On alloys and other crystals with few anions or none in our tests, it missed measured formation enthalpies by 0.05 eV per atom and volumes by 1.5% on average. Its competing phases and elements may have used any of our builds. Put on one zero, their energies agreed within 0.13 meV per atom in nine of ten, but about one magnetic run in fifty ended in another state."}, "notes": ["A learned potential took the relaxation's first steps, and DFT finished it. No distortion of lower symmetry was looked for, except any that an order of spins or orbitals brings, so the crystal may be unstable against one.", "The hull is built from a list of measured and predicted phases of these elements, in the same method. Most of those were relaxed by a learned potential and then loosely by DFT, which in a few left the potential's cell as it was.", "The states at the Fermi level are averaged over about 0.1 eV.", "A label such as Mg1 counts that element's sites, in the structure's order.", "The formation energy is relative to bcc Ba, hcp Mg, α-Ga and diamond Ge.", "Our list of phases has no other structure of this formula, so none was compared."], "values": {"formation_energy_eV_per_atom": -0.493, "energy_above_hull_meV_per_atom": 41, "cohesive_energy_eV_per_atom": 3.03, "band_gap_eV": 0.0, "states_at_fermi_level_per_eV_per_atom": 0.45, "unenhanced_sommerfeld_coefficient_mJ_per_K2_per_mol_of_atoms": 1.07, "density_g_per_cm3": 4.38, "volume_Å3_per_atom": 24.98, "magnetic_order": "none", "dimensions_of_bonding": 3, "is_polar": false, "nearest_neighbours_Å": {"Mg–Ge": 2.71, "Mg–Ga": 2.77, "Ba–Ge": 3.56}, "neighbours": {"Ba": "6 Ge (4 at 3.56 and 2 at 3.69 Å), 8 Mg (4 at 3.57 and 4 at 3.70 Å) and 2 Ga at 3.69 Å [1 more Ge at 4.40 Å]", "Mg1 and Mg2": "4 Ge at 2.79 Å, 4 Mg at 3.30 Å and 4 Ba at 3.70 Å", "Mg3": "3 Ge (1 at 2.71 and 2 at 2.77 Å), 2 Ga at 2.77 Å and 4 Ba at 3.57 Å", "Ga": "4 Mg at 2.77 Å, 4 Ge at 3.30 Å and 4 Ba at 3.69 Å", "Ge1": "4 Mg at 2.77 Å, 4 Ga at 3.30 Å and 4 Ba at 3.69 Å [distorted cuboctahedron]", "Ge2": "5 Mg (1 at 2.71 and 4 at 2.79 Å) and 4 Ba at 3.56 Å"}, "lowest_mixture_of_other_formulas": [{"formula": "Ba5Mg19Ge12", "space_group": "P-62m", "share_of_atoms": 0.514, "formation_energy_eV_per_atom": -0.485, "structure_is_by_analogy": true}, {"formula": "BaMgGe", "space_group": "P4/nmm", "share_of_atoms": 0.236, "formation_energy_eV_per_atom": -0.643, "structure_is_from": "the Materials Project"}, {"formula": "BaGa4", "space_group": "I4/mmm", "share_of_atoms": 0.125, "formation_energy_eV_per_atom": -0.509, "structure_is_from": "the Materials Project"}, {"formula": "BaMg2Ge2", "space_group": "I4/mmm", "share_of_atoms": 0.125, "formation_energy_eV_per_atom": -0.556, "structure_is_from": "the Materials Project"}], "energy_above_that_mixture_meV_per_atom": 41}, "structure": {"cell": {"a": 4.668, "c": 11.463}, "sites": [["Ba", "2g", 0, 0.5, 0.2504], ["Mg", "1a", 0, 0, 0], ["Mg", "1b", 0.5, 0.5, 0], ["Mg", "2g", 0, 0.5, 0.6303], ["Ga", "1c", 0.5, 0.5, 0.5], ["Ge", "1d", 0, 0, 0.5], ["Ge", "2g", 0, 0.5, 0.8668]], "relaxed_in": "r²SCAN", "before_relaxation": {"source": "a calculated one from the Alexandria database", "space_group": "P-4m2", "cell": {"a": 4.698, "c": 11.529}, "sites": [["Ba", "2g", 0, 0.5, 0.2509], ["Mg", "1a", 0, 0, 0], ["Mg", "1b", 0.5, 0.5, 0], ["Mg", "2g", 0, 0.5, 0.6293], ["Ga", "1c", 0.5, 0.5, 0.5], ["Ge", "1d", 0, 0, 0.5], ["Ge", "2g", 0, 0.5, 0.8663]]}}, "notes_on_the_results": {"notes": ["No lower state came from starting with parallel or opposed spins."]}, "run_times": {"relaxation_and_ground_state": ["The learned potential PET-MAD, first guess at the structure, which DFT may not use (10 atoms): 12 s on 4 vCPUs (Intel Xeon).", "r²SCAN single point, 9 runs: from 10 s (10 atoms, 128 k-points, light settings) to 34 s (20 atoms, 64 k-points, spin-polarised, light settings) on 4 vCPUs (AMD EPYC), summing to 3.4 min.", "r²SCAN single point (20 atoms, 64 k-points, spin-polarised, light settings): 18 s on 16 vCPUs (Intel Xeon).", "r²SCAN relaxation (10 atoms, 144 k-points, 5 steps): 21 s on 4 vCPUs (AMD EPYC).", "r²SCAN relaxation (10 atoms, 384 k-points, 5 steps): 15 s on 16 vCPUs (AMD EPYC).", "r²SCAN single point with band energies (10 atoms, 196 k-points, bands at 101 k-points): 13 s on 16 vCPUs (AMD EPYC).", "Together these used 28 vCPU-minutes."]}}